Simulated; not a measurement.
{"series": "Ti(C6H6)2* → Ti(C6H6)* + C6H6* (C6H6 is benzene, C6H6), on the clean faces of conductors", "what_changes": "the face", "about": "These values are gathered from the members' own records, and the series may have further members that aren't given here. A pair of members is compared in the methods that have both. The methods disagree on it if two put it in opposite orders, each by more than any stated margin, and it's otherwise too close to tell if one is within that margin. Signs are counted likewise. A percentage is null where the mean size is within the margin. Agreement between methods doesn't show that they're right.", "quantities": [{"quantity": "the reaction's energy, in eV", "methods_and_checks": ["Plane-wave PAW DFT. rev-vdW-DF2 made the structures and vibrations, from starts that learned potentials proposed, and r²SCAN+rVV10, optB88-vdW and RPBE are single points on those structures. optB88-vdW is close kin to rev-vdW-DF2, so their agreement shows little, and RPBE has no dispersion, so it binds large fragments too weakly. A star marks what is adsorbed. Each fragment is alone in its cell on a clean face, where a film that grows is crowded and rough. Energies are electronic, with no zero-point energy unless they say so. Against 9 binding energies of H, O and small molecules on Ru, Rh and Ir, derived from measurements, the mean absolute error was 0.33 eV (29% of the mean size) in rev-vdW-DF2, 0.49 (43%) in r²SCAN+rVV10, 0.33 (29%) in optB88-vdW and 0.29 (25%) in RPBE. In rev-vdW-DF2, all of them were too strong. RPBE's error is mostly that of NH₃ and two alkanes, which it binds too weakly or not at all. In rev-vdW-DF2, 7 differences between them of over 0.2 eV (0.61 on average) were 25% off, and 100% had the right sign. So rev-vdW-DF2 missed our pass mark (0.2 eV and 25%, with differences under 50% off and 85% right in sign). Trends between faces are barely tested. No measured case had a halogen, a precursor or a large ligand, or was on Mo or a compound. In all 26 whole reactions that were checked against tabulated enthalpies (of metal halides, carbonyls and RuO₄), all four methods put the way from the gaseous precursor to the film too far uphill, by a mean 1.6 to 1.9 eV a molecule (47% to 57% of the mean size). Their spread doesn't show this error, and how it's shared among the steps is unknown."], "members": [{"member": "Al₃Ti(110)", "note": "Ti(C6H6)2* is taken as it lands from the gas, with no full bond from its Ti to the slab. A form with one may be much lower, and may be the one in which it lands on another face.", "rev-vdW-DF2": -1.18, "r²SCAN+rVV10": -1.31, "optB88-vdW": -1.18, "RPBE": -1.24}, {"member": "C49-TiSi₂(021)", "note": "Ti(C6H6)2* is taken as it lands from the gas, with no full bond from its Ti to the slab. A form with one may be much lower, and may be the one in which it lands on another face.", "rev-vdW-DF2": -2.13, "r²SCAN+rVV10": -2.24, "optB88-vdW": -2.12, "RPBE": -1.99}, {"member": "C54-TiSi₂(111)", "rev-vdW-DF2": -1.5, "r²SCAN+rVV10": -1.47, "optB88-vdW": -1.55, "RPBE": -1.67}, {"member": "C54-TiSi₂(131)", "note": "Ti(C6H6)2* is taken as it lands from the gas, with no full bond from its Ti to the slab. A form with one may be much lower, and may be the one in which it lands on another face.", "rev-vdW-DF2": -2.03, "r²SCAN+rVV10": -2.06, "optB88-vdW": -1.97, "RPBE": -1.34}, {"member": "TiN(100)", "note": "Ti(C6H6)2* is taken as it lands from the gas, with no full bond from its Ti to the slab. A form with one may be much lower, and may be the one in which it lands on another face.", "rev-vdW-DF2": 0.2, "r²SCAN+rVV10": 0.23, "optB88-vdW": 0.05, "RPBE": 0.34}, {"member": "TiSi(210)", "note": "Ti(C6H6)2* is taken as it lands from the gas, with no full bond from its Ti to the slab. A form with one may be much lower, and may be the one in which it lands on another face.", "rev-vdW-DF2": -0.76, "r²SCAN+rVV10": -0.77, "optB88-vdW": -0.79, "RPBE": -0.53}, {"member": "Ti₅Si₃(0001)", "note": "Ti(C6H6)2* has no spin in r²SCAN+rVV10, which would make the slab a stronger magnet. Its energy includes rev-vdW-DF2's change with spin less the clean slab's, of -0.09 eV. Ti(C6H6)* has no spin in r²SCAN+rVV10, which would make the slab a stronger magnet. Its energy includes rev-vdW-DF2's change with spin less the clean slab's, of -0.04 eV. Ti(C6H6)* had the program's warning on its electronic state: unconfirmed state. C6H6* has no spin in r²SCAN+rVV10, which would make the slab a stronger magnet. Its energy includes rev-vdW-DF2's change with spin less the clean slab's, of -0.01 eV. C6H6* had the program's warning on its electronic state: unconfirmed state.", "rev-vdW-DF2": -1.55, "r²SCAN+rVV10": -1.62, "optB88-vdW": -1.43, "RPBE": -1.17}, {"member": "γ-TiAl(110)", "note": "Ti(C6H6)2* is taken as it lands from the gas, with no full bond from its Ti to the slab. A form with one may be much lower, and may be the one in which it lands on another face. Ti(C6H6)* has a moment, but r²SCAN+rVV10 would make the whole slab a magnet. So that method ran without spin, and its energy includes rev-vdW-DF2's change with spin, of -0.01 eV. Ti(C6H6)* has a moment in RPBE that differs from rev-vdW-DF2's by over 2 μB, so that energy may include the slab's own magnetism.", "rev-vdW-DF2": -1.5, "r²SCAN+rVV10": -1.56, "optB88-vdW": -1.52, "RPBE": -1.4}], "agreement": {"margin": 0.05, "all methods but RPBE": {"on_each_member's_sign": {"agree": 7, "disagree": 0, "too_close_to_tell": 1}, "on_each_pair's_order": {"agree": 25, "disagree": 2, "too_close_to_tell": 1}}, "all methods": {"on_each_member's_sign": {"agree": 7, "disagree": 0, "too_close_to_tell": 1}, "on_each_pair's_order": {"agree": 22, "disagree": 6}}, "r²SCAN+rVV10 against rev-vdW-DF2": {"on_each_member's_sign": {"agree": 8, "disagree": 0}, "on_each_pair's_order": {"agree": 25, "disagree": 0, "too_close_to_tell": 3}, "mean_difference": -0.0438, "mean_absolute_difference_as_percent_of_the_mean_size": 4.3, "mean_absolute_difference_in_changes_between_members_as_percent_of_their_mean_size": 8.5}, "optB88-vdW against rev-vdW-DF2": {"on_each_member's_sign": {"agree": 7, "disagree": 0, "too_close_to_tell": 1}, "on_each_pair's_order": {"agree": 25, "disagree": 0, "too_close_to_tell": 3}, "mean_difference": -0.0075, "mean_absolute_difference_as_percent_of_the_mean_size": 4.1, "mean_absolute_difference_in_changes_between_members_as_percent_of_their_mean_size": 10.9}, "RPBE against rev-vdW-DF2": {"on_each_member's_sign": {"agree": 8, "disagree": 0}, "on_each_pair's_order": {"agree": 22, "disagree": 3, "too_close_to_tell": 3}, "mean_difference": 0.181, "mean_absolute_difference_as_percent_of_the_mean_size": 17.6, "mean_absolute_difference_in_changes_between_members_as_percent_of_their_mean_size": 36.2}}}, {"quantity": "the barrier, as the rise from the reactants to the highest of them, the top and the products, in eV", "methods_and_checks": ["Plane-wave PAW DFT. rev-vdW-DF2 made the structures and vibrations, from starts that learned potentials proposed, and r²SCAN+rVV10, optB88-vdW and RPBE are single points on those structures. optB88-vdW is close kin to rev-vdW-DF2, so their agreement shows little, and RPBE has no dispersion, so it binds large fragments too weakly. A star marks what is adsorbed. Each fragment is alone in its cell on a clean face, where a film that grows is crowded and rough. Energies are electronic, with no zero-point energy unless they say so. Against 15 barriers of small molecules on Ru, Rh, Ir and NiAl, derived from measurements (three are those of functionals that match molecular beams, one of them RPBE), the mean absolute error was 0.41 eV (46% of the mean size) in rev-vdW-DF2, 0.50 (55%) in r²SCAN+rVV10, 0.35 (39%) in optB88-vdW and 0.16 (18%) in RPBE. On average rev-vdW-DF2 put the 7 from the gas 0.56 eV (77%) too low, the 5 splittings on the surface 0.29 eV (31%) too low and the 3 recombinations 0.28 eV (22%) too high. In rev-vdW-DF2, 29 differences between them of over 0.2 eV (0.87 on average) were 58% off, and 86% had the right sign. So rev-vdW-DF2 missed our pass mark (0.2 eV and 25%, with differences under 50% off and 85% right in sign). RPBE met it. Trends between faces are barely tested. No measured case had a halogen, a precursor or a large ligand, or was on Mo or a silicide. In all 26 whole reactions that were checked against tabulated enthalpies (of metal halides, carbonyls and RuO₄), all four methods put the way from the gaseous precursor to the film too far uphill, by a mean 1.6 to 1.9 eV a molecule (47% to 57% of the mean size). Their spread doesn't show this error, and how it's shared among the steps is unknown."], "members": [{"member": "Al₃Ti(110)", "note": "Ti(C6H6)2* is taken as it lands from the gas, with no full bond from its Ti to the slab. A form with one may be much lower, and may be the one in which it lands on another face.", "rev-vdW-DF2": 0.93, "r²SCAN+rVV10": 0.62, "optB88-vdW": 0.83, "RPBE": 0.72}, {"member": "C49-TiSi₂(021)", "note": "On the lowest proposed path DFT couldn't converge this step's saddle, so the barrier is only an estimate, which may be too high or too low. Ti(C6H6)2* is taken as it lands from the gas, with no full bond from its Ti to the slab. A form with one may be much lower, and may be the one in which it lands on another face. ", "rev-vdW-DF2": 0.21, "r²SCAN+rVV10": 0.14, "optB88-vdW": 0.21, "RPBE": 0.31}, {"member": "C54-TiSi₂(111)", "note": "The saddle's mode hardly changes the reacting Ti–C distance, so it's mainly another motion, such as a turn, a slide or an approach to the slab.", "rev-vdW-DF2": 0.8, "r²SCAN+rVV10": 0.65, "optB88-vdW": 0.72, "RPBE": 0.62}, {"member": "C54-TiSi₂(131)", "note": "The saddle's mode hardly changes the reacting Ti–C distance, so it's mainly another motion, such as a turn, a slide or an approach to the slab. Ti(C6H6)2* is taken as it lands from the gas, with no full bond from its Ti to the slab. A form with one may be much lower, and may be the one in which it lands on another face.", "rev-vdW-DF2": 0.56, "r²SCAN+rVV10": 0.59, "optB88-vdW": 0.55, "RPBE": 1.08}, {"member": "TiN(100)", "note": "On the lowest proposed path DFT couldn't converge this step's saddle, so the barrier is only an estimate, which may be too high or too low. Ti(C6H6)2* is taken as it lands from the gas, with no full bond from its Ti to the slab. A form with one may be much lower, and may be the one in which it lands on another face. ", "r²SCAN+rVV10": 1.98, "optB88-vdW": 1.89, "RPBE": 1.82}, {"member": "TiSi(210)", "note": "The reactants are still whole on both sides of this saddle, so it only changes how they're bound. Ti(C6H6)2* is taken as it lands from the gas, with no full bond from its Ti to the slab. A form with one may be much lower, and may be the one in which it lands on another face.", "rev-vdW-DF2": 0.58, "r²SCAN+rVV10": 0.6, "optB88-vdW": 0.55, "RPBE": 1.05}, {"member": "Ti₅Si₃(0001)", "note": "Ti(C6H6)2* has no spin in r²SCAN+rVV10, which would make the slab a stronger magnet. Its energy includes rev-vdW-DF2's change with spin less the clean slab's, of -0.09 eV. Ti(C6H6)* has no spin in r²SCAN+rVV10, which would make the slab a stronger magnet. Its energy includes rev-vdW-DF2's change with spin less the clean slab's, of -0.04 eV. Ti(C6H6)* had the program's warning on its electronic state: unconfirmed state. C6H6* has no spin in r²SCAN+rVV10, which would make the slab a stronger magnet. Its energy includes rev-vdW-DF2's change with spin less the clean slab's, of -0.01 eV. C6H6* had the program's warning on its electronic state: unconfirmed state. The top has no spin in r²SCAN+rVV10, which would make the slab a stronger magnet. Its energy includes rev-vdW-DF2's change with spin less the clean slab's, of -0.04 eV.", "rev-vdW-DF2": 0.71, "r²SCAN+rVV10": 0.72, "optB88-vdW": 0.72, "RPBE": 0.77}, {"member": "γ-TiAl(110)", "note": "The saddle's mode hardly changes the reacting Ti–C distance, so it's mainly another motion, such as a turn, a slide or an approach to the slab. Ti(C6H6)2* is taken as it lands from the gas, with no full bond from its Ti to the slab. A form with one may be much lower, and may be the one in which it lands on another face. Ti(C6H6)* has a moment, but r²SCAN+rVV10 would make the whole slab a magnet. So that method ran without spin, and its energy includes rev-vdW-DF2's change with spin, of -0.01 eV. Ti(C6H6)* has a moment in RPBE that differs from rev-vdW-DF2's by over 2 μB, so that energy may include the slab's own magnetism. The top has a moment, but r²SCAN+rVV10 would make the whole slab a magnet. So that method ran without spin, and its energy includes rev-vdW-DF2's change with spin, of -0.02 eV. The top has a moment in RPBE that differs from rev-vdW-DF2's by over 2 μB, so that energy may include the slab's own magnetism.", "rev-vdW-DF2": 1.1, "r²SCAN+rVV10": 1.14, "optB88-vdW": 1.06, "RPBE": 1.28}]}]}